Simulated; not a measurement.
{"material": "perovskite SrTiO₃ with 1 Hf for Ti in 4 formula units, stress-free", "wanted": "its permittivity, soft modes and gap, as a capacitor's dielectric", "series": ["perovskite SrTiO₃ with n times 1 Hf for Ti, in the lowest arrangement found, stress-free: the share changes", "perovskite SrTiO₃ with n times 1 Hf for Ti, with its cations in a quasi-random order, stress-free: the share changes", "perovskite SrTiO₃ with 1 M for Ti in 4 formula units, stress-free: M changes"], "method": "Plane-wave PAW DFT in VASP 6.6.1 (a patched build, r10), at 0 K and without spin, in a neutral periodic cell, Sr₄Ti₃HfO₁₂. It has a cutoff of 600 eV, mostly the GW potentials, a correction for Pulay stress, and 16 k-points, moved a quarter of a step off Γ. The learned potential PET-MAD searched for distortions from 34 shaken starts, and PBEsol relaxed its lowest 2 minima and went on from the lowest. Each functional relaxed the atoms and the lattice itself, and went on downhill wherever a vibration at Γ was unstable, alone or with a strain, whose stiffness was taken from the learned potential. So only distortions with this cell's period were tried. Force constants are by central differences: along all 57 directions in PBEsol, and along the soft and polar ones (21 in r²SCAN+rVV10 and 18 in the LDA) in the others, with PBEsol's between the rest. Optical permittivities and Born charges are by perturbation theory, which VASP doesn't have for meta-GGAs. So each permittivity that is labelled r²SCAN+rVV10 has that functional's structure and forces, but PBEsol's optical part and Born charges on that structure. For fields of 1 MV/cm, the atoms are relaxed at fixed strain under the field's forces on their zero-field Born charges, with the symmetry that the field leaves. Gaps are on a finer mesh through Γ. A hybrid's is for the r²SCAN+rVV10 structure, as PBEsol's gap there plus the hybrid's change from it on a coarse mesh. The dielectric-dependent hybrid is PBE0 with its share of exact exchange set to 1 over PBEsol's mean optical permittivity there.", "definitions": "Permittivities are relative and at fixed strain, for one domain with classical ions at 0 K, and have no part from moving walls, hopping defects or carriers. a, b and c are the conventional axes of the ideal perovskite structure, as this cell deforms them. Where it shears them, values along a, b and c are along the three perpendicular directions that lie nearest to them. A mean is a third of the trace. A numerical range is for every force constant being 0.1 eV/Å² stiffer or softer, and a permittivity is given as over a value where a direction that carries a dipole is too flat to resolve. The permittivity between two fields is the change in electric displacement over the change in field, each applied to the relaxed cell. An axis's soft mode is the lowest transverse vibration that gives at least a tenth of the ions' permittivity along it, or else the one that gives most. Where several give about a tenth, a slight change in the forces can change which that is. A negative frequency is an imaginary one. A polar distortion is one that allows a polarisation which the ions on their ideal sites wouldn't, and may be only a dopant's off-centring. Shifts are from the nearest ideal sites, less the anions' mean shift. Their polarisation has no part from the electrons, and includes that of the atoms that move around a dopant or vacancy, which isn't ferroelectricity. Space groups hold within 0.012 Å, and coordinations are Hoppe's effective ones. A cell's framework is the bonds of the cations on Ti's sites, up to 1.3 times each one's mean length. The cell counts as its phase while it keeps most of the ideal framework's bonds, gains few others, and keeps roughly its shape, so it may be tilted, distorted, or rebuilt around a dopant.", "known_errors": ["Against measurements, where the first method is judged by marks that were set beforehand. In these checks alone, a cell with any polar distortion counts as having a 1/ε of 0, since none of the measured crystals is ferroelectric.", "1/ε of titanates and KTaO₃ at room temperature, in r²SCAN+rVV10, PBEsol and the LDA: 5 values are off by a mean 46%, 61% and 32%, or with signs −43%, −61% and −12% (mark 20%). That misses. Scored again afterwards, with each polar cell's own permittivity: 5 values are off by a mean 36%, 42% and 32%, or with signs −33%, −41% and −12%.", "1/ε of rutile, titanates and BaZrO₃ under 50 K, in r²SCAN+rVV10, PBEsol and the LDA: 6 values are off by a mean 32%, 49% and 31%, or with signs −27%, −49% and −2.7% (mark 20%). That misses.", "1/ε between undoped oxides or their axes, in r²SCAN+rVV10, PBEsol and the LDA: 20 changes are off by 23%, 24% and 26% of their mean size (mark 50%); the sign is right in 20, 20 and 20 of 20 (mark 80%). That passes. Scored again afterwards, with each polar cell's own permittivity: 20 changes are off by 24%, 26% and 26% of their mean size; the sign is right in 20, 19 and 20 of 20.", "1/ε with doping or alloying, in rutile, perovskites and MgO, where Al in rutile has only a sign, in r²SCAN+rVV10, PBEsol and the LDA: 7 changes are off by 132%, 122% and 136% of their mean size (mark 50%); the sign is right in 8, 5 and 7 of 10 (mark 80%). That misses. Scored again afterwards, with each polar cell's own permittivity: 7 changes are off by 62%, 72% and 63% of their mean size; the sign is right in 8, 6 and 7 of 10.", "Whether a crystal, alloy or strained film is ferroelectric when cold, in r²SCAN+rVV10, PBEsol and the LDA: it's right in 17, 15 and 17 of 19 (mark 80%). That passes.", "SrTiO₃'s permittivity between ±1 MV/cm at room temperature, from a fit that is probably extrapolated, and which of two directions in rutile a field lowers more, in r²SCAN+rVV10, PBEsol and the LDA: 1 value is off by 39%, 54% and 17%, or with signs 39%, 54% and 17% (mark 30%); the sign is right in 1, 1 and 1 of 1 (mark 100%). That misses.", "Undoped oxides' soft modes at room temperature, in r²SCAN+rVV10, PBEsol and the LDA: 11 values are off by a mean 17%, 27% and 15%, or with signs −14%, −27% and −9% (mark 15%). That misses.", "Undoped oxides' lattice constants at room temperature, in r²SCAN+rVV10, PBEsol and the LDA: 12 values are off by a mean 0.2%, 0.3% and 1.2%, or with signs −0.2%, −0.3% and −1.2% (mark 0.5%). That passes.", "Undoped oxides' optical permittivity, which for the first method is PBEsol's on its structure, in r²SCAN+rVV10, PBEsol and the LDA: 7 values are off by a mean 15%, 16% and 15%, or with signs 15%, 16% and 15% (mark 10%). That misses.", "Undoped oxides' gaps, mostly optical ones, in HSE06, the dielectric-dependent hybrid, r²SCAN+rVV10, PBEsol and the LDA: 18 values are off by a mean 8%, 6%, 29%, 42% and 40%, or with signs −2.6%, 3.0%, −29%, −42% and −40% (mark 10%); 11 changes are off by 38%, 20%, 38%, 48% and 43% of their mean size (mark 50%); the sign is right in 10, 11, 10, 9 and 10 of 11 (mark 80%). That passes.", "Undoped SrTiO₃ is slightly ferroelectric here in r²SCAN+rVV10 and PBEsol, but not in the LDA, so a change that undoes this can raise its permittivity. The real crystal isn't polar even when cold, because of its ions' quantum motion, which is left out here.", "A ferroelectric cell's permittivity is that of one frozen domain. So a dopant or strain that makes it more polar can lower it here, and yet raise it at room temperature, by bringing the Curie point nearer. No such permittivity has a check against measurements.", "A finer k-mesh moved a soft mode's force constant by up to 0.1 eV/Å² in rutile, anatase and SrTiO₃, which is about 3% of a permittivity of 100, and 30% of one of 1,000. Equivalent axes can differ by as much. Four cases were repeated whole on finer meshes, which moved their gaps by under 1%.", "In the first 63 repeats in Quantum ESPRESSO, with other potentials, PBEsol's 1/ε differed by a median 3%. Soft crystals differed more: KTaO₃'s permittivity was about 330 here and 2,500 there, and BaO's 109 and 75.", "A doped cell is one arrangement, and not an average over them. So the arrangement, and the cell's shape, can decide the sign of a change, and of a trend with the share.", "The learned potential slightly favours polar forms. Of the first 135 cells that were searched again from another seed, two ended lower, by 1 and 4 meV per formula unit. "], "doubts": ["Some of these results are doubtful; see the notes after them."], "static_permittivity_along_a_b_c": {"r²SCAN+rVV10": [284, 297, 46.9], "PBEsol": [119, 120, 52.7], "LDA": [255, 329, 57.5]}, "mean_static_permittivity": {"r²SCAN+rVV10": 209, "PBEsol": 97.3, "LDA": 214}, "principal_static_permittivities": {"r²SCAN+rVV10": [46.9, 245, 336], "PBEsol": [52.5, 112, 128], "LDA": [56.7, 253, 331]}, "optical_permittivity_along_a_b_c": {"PBEsol on the r²SCAN+rVV10 structure": [5.65, 5.65, 5.5], "PBEsol": [5.58, 5.58, 5.44], "LDA": [5.7, 5.71, 5.58]}, "along b (the most polarisable axis in PBEsol)": {"static_permittivity's_numerical_range": {"r²SCAN+rVV10": [242, "no upper bound"], "PBEsol": [111, 134], "LDA": [257, "no upper bound"]}, "permittivity_between_fields_of_±1_MV_per_cm": {"r²SCAN+rVV10": 152, "PBEsol": 171, "LDA": 139}, "polarisation_gained_in_each_field_uC_per_cm2": {"r²SCAN+rVV10": [17.86, 8.79], "PBEsol": [23.27, 6.86], "LDA": [14.33, 10.16]}, "energy_stored_in_each_field_J_per_cm3": {"r²SCAN+rVV10": [3.75, 3.44], "PBEsol": [4.28, 3.06], "LDA": [4.66, 3.9]}}, "soft_mode_along_a_b_c_per_cm": {"r²SCAN+rVV10": [68, 68, 168], "PBEsol": [92, 90, 45], "LDA": [71, 28, 38]}, "its_share_of_the_ions'_permittivity": {"r²SCAN+rVV10": [0.45, 0.46, 0.21], "PBEsol": [0.17, 0.2, 0.18], "LDA": [0.17, 0.15, 0.12]}, "the_cell's_lowest_and_highest_optical_vibration_per_cm": {"PBEsol": [30, 828]}, "gap_eV": {"r²SCAN+rVV10": 2.51, "PBEsol": 2.23, "LDA": 2.09, "HSE06": 3.64, "dielectric-dependent hybrid": 3.74}, "dielectric-dependent_hybrid's_share_of_exact_exchange": 0.179, "space_group": {"r²SCAN+rVV10": "P1, with a polar distortion", "PBEsol": "P1, with a polar distortion", "LDA": "P1, with a polar distortion"}, "a_b_c_A": {"r²SCAN+rVV10": [3.924, 3.924, 3.989], "PBEsol": [3.926, 3.921, 3.979], "LDA": [3.881, 3.878, 3.95]}, "angles_deg": {"r²SCAN+rVV10": [90.0, 90.0, 90.0], "PBEsol": [89.9, 89.9, 90.0], "LDA": [89.9, 89.9, 90.0]}, "volume_per_formula_unit_A3": {"r²SCAN+rVV10": 61.43, "PBEsol": 61.24, "LDA": 59.45}, "mean_polar_shift_of_Ti_along_a_b_c_A": {"r²SCAN+rVV10": [-0.024, -0.023, 0.08], "PBEsol": [-0.043, -0.042, 0.088], "LDA": [-0.015, -0.011, 0.07]}, "polarisation_of_the_ions'_shifts_by_formal_charges_uC_per_cm2": {"r²SCAN+rVV10": 9.8, "PBEsol": 13.0, "LDA": 8.4}, "mean_angle_at_the_anions_that_join_octahedra_deg": {"r²SCAN+rVV10": 169.3, "PBEsol": 166.6, "LDA": 167.2}, "what_explains_them_in_r²SCAN+rVV10": {"by_element": {"Sr": {"mean_bond_A": 2.739, "shortest_bond_A": 2.564, "coordination": 10.8, "largest_shift_A": 0.11, "mean_PBEsol_born_charge_along_a_b_c_e": [2.5, 2.5, 2.62]}, "Hf": {"mean_bond_A": 2.055, "shortest_bond_A": 2.047, "coordination": 6.0, "largest_shift_A": 0.02, "mean_PBEsol_born_charge_along_a_b_c_e": [6.39, 6.39, 6.49]}, "Ti": {"mean_bond_A": 1.95, "shortest_bond_A": 1.858, "coordination": 5.8, "largest_shift_A": 0.12, "mean_PBEsol_born_charge_along_a_b_c_e": [6.78, 6.78, 6.26]}, "O": {"largest_shift_A": 0.38, "mean_PBEsol_born_charge_along_a_b_c_e": [-3.06, -3.06, -2.98]}}, "framework's_bonds": {"ideal": 24, "lost": 0, "new": 0}, "valence_edge": {"over_the_mean_potential_at_the_oxygen_cores_eV": 122.01, "elements'_shares": {"O": 0.98}}, "conduction_edge": {"over_the_mean_potential_at_the_oxygen_cores_eV": 124.52, "elements'_shares": {"Ti": 0.95}}}, "changes": {"from": "perovskite SrTiO₃, stress-free", "1000 over the mean static permittivity": {"r²SCAN+rVV10": 3.3, "PBEsol": 7.2, "LDA": 3.2, "methods_agree_on_the_sign": "yes"}, "the permittivity between fields of ±1 MV/cm along the most polarisable axis": {"r²SCAN+rVV10": -87.0, "PBEsol": -96.0, "LDA": -56.0, "methods_agree_on_the_sign": "yes"}, "the gap, in eV": {"r²SCAN+rVV10": 0.13, "PBEsol": 0.11, "LDA": 0.11, "HSE06": 0.15, "dielectric-dependent hybrid": 0.32, "methods_agree_on_the_sign": "yes"}}, "wholly_in_r²SCAN+rVV10": {"method": "The same structure and force constants, with r²SCAN+rVV10's own optical permittivity and Born charges, from finite fields on a k-mesh of their own. In tests in PBEsol, such meshes made the optical permittivity 2 to 3% too low.", "static_permittivity_along_a_b_c": [272, 283, 45.2], "optical_permittivity_along_a_b_c": [5.06, 5.06, 4.94]}, "r²SCAN+rVV10_structure": {"cell_A": [[3.924, 3.924, 0.002], [3.924, -3.924, 0.0], [-0.002, -0.002, -7.979]], "fractional_positions": {"Sr": "0.9990 0.0005 0.4891; 0.9963 0.9995 0.0060; 0.4982 0.4996 0.4891; 0.4970 0.5002 0.0060", "Hf": "0.9998 0.5001 0.7501", "Ti": "0.9939 0.4996 0.2501; 0.4995 0.0002 0.7379; 0.4941 0.0000 0.2398", "O": "0.0038 0.4925 0.4936; 0.0013 0.5075 0.0092; 0.2114 0.1958 0.7567; 0.4998 0.0070 0.5024; 0.2666 0.2632 0.2483; 0.5032 0.9929 0.0072; 0.3050 0.7106 0.7496; 0.2392 0.7641 0.2550; 0.6964 0.2893 0.7555; 0.7901 0.8045 0.7485; 0.7662 0.2364 0.2496; 0.7390 0.7363 0.2564"}}, "notes_on_the_results": {"doubts": ["In r²SCAN+rVV10 and the LDA a vibration that carries a dipole is so soft that the static permittivity along b (the most polarisable axis in PBEsol) is uncertain by more than 20%.", "The functionals differ more than twofold on the static permittivity along b (the most polarisable axis in PBEsol).", "In r²SCAN+rVV10, PBEsol and the LDA a field of 1 MV/cm seems to switch the cell to another polarisation or form, which may even lie slightly lower, so the permittivity between the fields includes that jump, and may not be reversible.", "In r²SCAN+rVV10, PBEsol and the LDA the cell is polar, so its permittivity may be a frozen ferroelectric's, and far from that at room temperature.", "In r²SCAN+rVV10 and the LDA a vibration is so flat that the space group, and the directions of any tilts or polarisation, aren't settled."]}, "run_times": ["a search with the learned potential PET-MAD, 3 runs (20 atoms): 61 to 157 s each on 16 vCPUs (AMD EPYC, Intel Xeon).", "PBEsol relaxation in VASP, 7 runs (20 atoms): 121 to 389 s each on 16 vCPUs (AMD EPYC, Intel Xeon).", "PBEsol forces on displaced atoms in VASP, 11 runs (20 atoms): 451 to 1,289 s each on 16 vCPUs (AMD EPYC, Intel Xeon).", "r²SCAN+rVV10 relaxation in VASP, 5 runs (20 atoms): 293 to 1,263 s each on 16 vCPUs (AMD EPYC).", "PBEsol permittivity and Born charges by perturbation theory in VASP, 4 runs (20 atoms): 544 to 1,308 s each on 16 vCPUs (AMD EPYC).", "r²SCAN+rVV10 forces on displaced atoms in VASP, 14 runs (20 atoms): 593 to 1,258 s each on 16 vCPUs (AMD EPYC).", "r²SCAN+rVV10 relaxation under constant forces in VASP, 5 runs (20 atoms): 561 to 1,828 s each on 16 vCPUs (AMD EPYC, Intel Xeon).", "r²SCAN+rVV10 levels on a fine mesh in VASP (20 atoms): 452 s on 16 vCPUs (AMD EPYC).", "PBEsol relaxation under constant forces in VASP, 2 runs (20 atoms): 215 to 691 s each on 16 vCPUs (AMD EPYC, Intel Xeon).", "PBEsol levels on a fine mesh in VASP, 4 runs (20 atoms): 176 to 279 s each on 16 vCPUs (AMD EPYC).", "LDA relaxation in VASP, 3 runs (20 atoms): 301 to 856 s each on 16 vCPUs (AMD EPYC).", "LDA forces on displaced atoms in VASP, 8 runs (20 atoms): 120 to 592 s each on 16 vCPUs (AMD EPYC, Intel Xeon).", "LDA permittivity and Born charges by perturbation theory in VASP (20 atoms): 652 s on 16 vCPUs (AMD EPYC).", "LDA relaxation under constant forces in VASP, 2 runs (20 atoms): 401 to 457 s each on 16 vCPUs (AMD EPYC, Intel Xeon).", "LDA levels on a fine mesh in VASP (20 atoms): 212 s on 16 vCPUs (AMD EPYC).", "HSE06 single point in VASP, 3 runs (20 atoms): 371 to 683 s each on 32 vCPUs (AMD EPYC).", "dielectric-dependent hybrid single point in VASP (20 atoms): 645 s on 32 vCPUs (AMD EPYC).", "r²SCAN+rVV10 permittivity and Born charges in finite fields in VASP (20 atoms): 1,296 s on 32 vCPUs (AMD EPYC)."]}